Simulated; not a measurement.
{"formula": "Ca2AlRhO5", "space_group": "Cmc2_1", "property": "electric field gradients and quadrupole couplings", "method": {"name": "r²SCAN", "program": "dft", "known_error": "In our tests on 74 crystals, 83 quadrupole couplings of various elements lay typically 10% from the measured ones, and within 25% four times in five, though small ones can be far off."}, "notes": ["The gradients are for atoms at rest. Vzz is the tensor's principal value of largest size. A coupling is the size of eQVzz/h, for the isotope's tabulated quadrupole moment Q (Stone, IAEA, INDC(NDS)-0833, 2021). A site's number counts its element's sites in the structure's order.", "The remaining notes are on the crystal's structure and ground state.", "In our tests on compounds of Rh, Ir, Pd, Pt or Au with oxygen or a halogen, the gap in r²SCAN was typically 30 to 50% narrower than HSE06's, which may itself be too wide."], "caution": "Some of these results are doubtful; see the notes after them.", "structure": {"cell": {"a": 3.201, "b": 12.64, "c": 10.121}, "sites": [["Ca", "4a", 0, 0.0968, 0], ["Ca", "4a", 0, 0.1476, 0.3717], ["Al", "4a", 0, 0.47, 0.2252], ["Rh", "4a", 0, 0.2164, 0.6502], ["O", "4a", 0, 0.0559, 0.6457], ["O", "4a", 0, 0.2743, 0.0187], ["O", "4a", 0, 0.3163, 0.2735], ["O", "4a", 0, 0.3845, 0.6722], ["O", "4a", 0, 0.4938, 0.8929]], "relaxed_in": "r²SCAN", "starting_structure": "a calculated one from the Alexandria database"}, "values": {"sites": {"Ca1": {"Vzz_1e21_V_per_m2": -4.33, "asymmetry": 0.49, "isotope": "43Ca", "quadrupole_coupling_size_MHz": 4.27, "highest_NQR_line_MHz": 0.893}, "Ca2": {"Vzz_1e21_V_per_m2": -1.79, "asymmetry": 0.99, "isotope": "43Ca", "quadrupole_coupling_size_MHz": 1.76, "highest_NQR_line_MHz": 0.338}, "Al": {"Vzz_1e21_V_per_m2": 1.69, "asymmetry": 0.75, "Vzz_axis": "towards a neighbouring O", "isotope": "27Al", "quadrupole_coupling_size_MHz": 5.97, "highest_NQR_line_MHz": 1.65}, "Rh": {"Vzz_1e21_V_per_m2": -2.48, "asymmetry": 0.14}, "O1": {"Vzz_1e21_V_per_m2": 5.43, "asymmetry": 0.9, "isotope": "17O", "quadrupole_coupling_size_MHz": 3.36, "highest_NQR_line_MHz": 0.903}, "O2": {"Vzz_1e21_V_per_m2": -11.0, "asymmetry": 0.44, "isotope": "17O", "quadrupole_coupling_size_MHz": 6.78, "highest_NQR_line_MHz": 1.96}, "O3": {"Vzz_1e21_V_per_m2": -7.01, "asymmetry": 0.76, "isotope": "17O", "quadrupole_coupling_size_MHz": 4.34, "highest_NQR_line_MHz": 1.2}, "O4": {"Vzz_1e21_V_per_m2": 9.13, "asymmetry": 0.11, "isotope": "17O", "quadrupole_coupling_size_MHz": 5.65, "highest_NQR_line_MHz": 1.69}, "O5": {"Vzz_1e21_V_per_m2": -2.21, "asymmetry": 0.11, "isotope": "17O", "quadrupole_coupling_size_MHz": 1.37, "highest_NQR_line_MHz": 0.409}}}, "ground_state": {"method": "r²SCAN", "program": "dft", "energy_above_hull_meV_per_atom": 33, "magnetic_order": "none"}, "notes_on_the_results": {"notes": ["By Löwdin's projections, Al's p orbital along the axis of Vzz holds 0.45 electrons, and the two across it 0.43 each on average. These counts move charge from anions to cations, so they compare only between sites with like neighbours, and to about 0.03 electron. In our tests an imbalance of under 0.2 electron followed the gradient poorly.", "Where the asymmetry is near 1, Vzz's sign and axis say little."]}, "run_times": {"this_property": ["r²SCAN single point with electric field gradients (18 atoms, 180 k-points): 15 s on 4 vCPUs (AMD EPYC).", "r²SCAN single point (18 atoms, 180 k-points): 22 s on 4 vCPUs (AMD EPYC).", "Together these used 2.5 vCPU-minutes."]}}